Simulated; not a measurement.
{"formula": "VMo5Cr4", "space_group": "P4/mmm", "property": "Bader charges", "method": {"name": "r²SCAN, with Bader's analysis of the density", "program": "our DFT code", "known_error": "In our tests on over 100 crystals, our DFT code's and VASP's mean charges of an element differed by 0.01 e in the median, and by about 0.3 e at most, in perchlorates, where our DFT code's match a calculation with all the electrons."}, "notes": ["Sites are numbered by element in the order of the structure's list, and are given only where an element's atoms differ by 0.05 e or more.", "A Bader charge is not an oxidation state: in a salt it's usually smaller, and in an alloy it also counts how the atoms share the space.", "Our own script averages the atoms' charges, and gives any maximum of the density on a bond between two like atoms of a non-metal or metalloid to those atoms.", "Electrons between the atoms, as in an electride, count as an atom's unless the density has a maximum there.", "The remaining notes are on the crystal's structure and ground state.", "r²SCAN puts the magnetic metals Cr, Fe and Co too low in energy beside many of their compounds, so one that has been made can seem unstable, most of all where that element is among its competing phases."], "caution": "The crystal's structure or ground state is in some doubt; see the notes after the results.", "structure": {"cell": {"a": 3.019, "c": 15.103}, "sites": [["V", "1a", 0, 0, 0], ["Mo", "1d", 0.5, 0.5, 0.5], ["Mo", "2h", 0.5, 0.5, 0.1022], ["Mo", "2h", 0.5, 0.5, 0.3011], ["Cr", "2g", 0, 0, 0.2017], ["Cr", "2g", 0, 0, 0.4005]], "relaxed_in": "r²SCAN", "starting_structure": "a calculated one from the Alexandria database"}, "values": {"mean_charges_e": {"V": 0.66, "Mo": -0.27, "Cr": 0.17}, "charges_of_unlike_sites_e": {"Mo1": -0.18, "Mo2": -0.4, "Mo3": -0.19}, "mean_basin_volumes_Å3": {"V": 10.4, "Mo": 16.3, "Cr": 11.4}}, "ground_state": {"method": "r²SCAN", "program": "our DFT code", "energy_above_hull_meV_per_atom": 161, "magnetic_order": "ferrimagnetic", "kind_of_order_is_decided_in_this_method": false}, "notes_on_the_results": {"notes": ["The remaining notes are on the crystal's structure and ground state.", "The magnetic order is undecided, since the lowest states are too close to rank with confidence. DFT often gives a metal weak moments that the real one lacks, so this one's may not be real."]}, "run_times": {"this_property": ["Our DFT code, r²SCAN single point with Bader charges (10 atoms, 676 k-points, spin-polarised): 41 s on 16 vCPUs (AMD EPYC)."]}}